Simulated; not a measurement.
{"formula": "Mg2NiGa2", "space_group": "C2/m", "property": "Bader charges", "method": {"name": "r²SCAN, with Bader's analysis of the density", "program": "our DFT code", "known_error": "In our tests on over 100 crystals, our DFT code's and VASP's mean charges of an element differed by 0.01 e in the median, and by about 0.3 e at most, in perchlorates, where our DFT code's match a calculation with all the electrons."}, "notes": ["Sites are numbered by element in the order of the structure's list, and are given only where an element's atoms differ by 0.05 e or more.", "A Bader charge is not an oxidation state: in a salt it's usually smaller, and in an alloy it also counts how the atoms share the space.", "Our own script averages the atoms' charges, and gives any maximum of the density on a bond between two like atoms of a non-metal or metalloid to those atoms.", "Electrons between the atoms, as in an electride, count as an atom's unless the density has a maximum there."], "values": {"mean_charges_e": {"Mg": 1.56, "Ni": -1.12, "Ga": -1.0}, "charges_of_unlike_sites_e": {"Ga1": -0.55, "Ga2": -1.46}, "mean_basin_volumes_Å3": {"Mg": 6.8, "Ni": 20.3, "Ga": 25.7}}, "structure": {"cell": {"a": 9.63, "b": 4.07, "c": 9.702, "beta": 116.46}, "sites": [["Mg", "4i", -0.0005, 0, 0.1678], ["Mg", "4i", 0.1894, 0, 0.614], ["Ni", "4i", 0.282, 0, 0.1557], ["Ga", "4i", 0.3439, 0, 0.9392], ["Ga", "4i", 0.4798, 0, 0.6194]], "relaxed_in": "r²SCAN", "starting_structure": "a calculated one from the Alexandria database"}, "ground_state": {"method": "r²SCAN", "program": "our DFT code", "energy_above_hull_meV_per_atom": 48, "magnetic_order": "none"}, "run_times": {"this_property": ["Our DFT code, r²SCAN single point with Bader charges (10 atoms, 540 k-points): 19 s on 16 vCPUs (AMD EPYC)."]}}